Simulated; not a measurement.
{"reaction": "NiCp2 + NH3 → NiCp(NH2) + CpH", "what": "Exchange of Cp in bis(cyclopentadienyl)nickel with NH3, in the gas", "ligands": {"Cp": "cyclopentadienyl", "NH2": "amido"}, "about": "Each species is calculated as one uncharged molecule in vacuum, in its lowest form found, whatever its form in a real solid, liquid or vapour. Molecules are chosen to fill series, and some have never been made.", "series": ["Exchange of Cp in MCp2 with NH3, in the gas", "Exchange of X in NiX2 with NH3, in the gas", "Exchange of Cp in NiCp2 with a co-reactant, in the gas"], "method": {"program": "The DFT code, in Gaussian basis sets, with all electrons and scalar relativity (X2C).", "structures": "Shapes, conformers and spins were searched with the learned potential OrbMol-v2. The lowest few of each spin were then relaxed in PBE0-D3(BJ), which also gave the harmonic vibrations. That used x2c-TZVPPall on C and H, and the energies' basis on other atoms.", "energies": "Single points on those structures, each with a search for lower electronic states, in x2c-TZVPPall (quadruple zeta from K on) with added diffuse functions, and with no counterpoise correction. Open shells are unrestricted, and so is a singlet where that lowers it. Each species has the spin that is lowest in ωB97M-V, which is the main method. ωB97M(2) is a double hybrid. Its second-order term can fail badly for a partly filled d shell, above all in the first row.", "CCSD(T)": "On restricted Hartree–Fock orbitals, in x2c-TZVPPall, plus MP2's change on going to x2c-QZVPPall with added diffuse functions. Hf to Hg instead have cc-pwCVTZ-PP and cc-pwCVQZ-PP, with core potentials. The valence is correlated, with any shells just under it, and the rest is frozen. It isn't extrapolated to a complete basis.", "thermal_terms": "An ideal gas at 1 bar, of rigid rotors with PBE0-D3(BJ)'s unscaled harmonic vibrations. The entropy of modes under about 100 cm⁻¹ is damped by Grimme's formula. Only one conformer counts, so entropies and free energies of floppy molecules are rough. All the methods share these terms, and the spin–orbit shift.", "charges_and_bond_orders": "Intrinsic charges and spin populations come from the DFT code's own form of intrinsic atomic orbitals, and bond orders are Wiberg–Mayer indices in similar orbitals.", "spin_orbit_coupling": "Only degenerate radicals' first-order lowering is counted, from their PBE0 orbitals, or for a free atom from the DFT code's built-in PBE atom."}, "check_against_measurements": "This reaction counts as unchecked, as the check had too few cases like it. On 30 measured exchange enthalpies (nearly all the mean, per ligand, of replacing all of a centre's halides, methyls or hydrides with HF or water), ωB97M-V is off by a mean of 5 kJ/mol (11%), and passes the marks that were set beforehand.", "check_of_the_search": "Of 139 random reactions that were searched again, with 2.5 times the effort and other random starts, 0 of 263 species and 2 of 32 saddles came out over 4 kJ/mol lower. The largest fall in a barrier was 41 kJ/mol (13%). The reaction enthalpies moved by a mean of 0.1 kJ/mol (0.04%). That leaves out 1 whose repeat hadn't ended.", "doubts": ["Some of these results are doubtful; see the notes after them."], "products_less_reactants": {"enthalpy_at_298_K_kJ_per_mol": {"ωB97M-V": 122.7, "PBE0-D3(BJ)": 121.0, "r²SCAN-D4": 127.0, "ωB97M(2)": 149.0, "CCSD(T)": 142.8}, "agreement": "The 5 values agree on its sign. They span 28 kJ/mol, or 23% of ωB97M-V's.", "its_parts_kJ_per_mol": {"ωB97M-V electronic energy": 126.5, "spin–orbit shift": 0.0, "PBE0-D3(BJ) zero-point energy": -1.6, "heating to 298 K": -2.2}, "PBE0-D3(BJ)_entropy_at_298_K_J_per_mol_K": 52, "ωB97M-V_Gibbs_energy_at_1_bar_kJ_per_mol": {"298 K": 107, "500 K": 96, "700 K": 85}, "D3(BJ)_dispersion's_part_of_PBE0's_value_kJ_per_mol": 9.0}, "barrier": {"path": "One step, in the reactant's spin, in which one molecule of the co-reactant binds to the centre, and passes a hydrogen to the leaving ligand's donor atom. No other mechanism was searched, and one may be faster. Any complex of the two reactants isn't calculated here. Where a Lewis acid meets a base such as NH3 or H2O, the barrier from their complex can be higher by 100 kJ/mol or more.", "search": "It's the lowest found in 24 tries with the learned potential OrbMol-v2, refined in PBE0-D3(BJ). It was followed downhill to both sides in PBE0-D3(BJ) too.", "check_against_measurements": "This kind of step is unchecked, as the check had no such case. A check on 9 measured activation energies (of β-hydride elimination from alkyls of B, Al and Ga, and of the decay of SiH4, Si2H6 and GeH4) missed its marks, as only 5 gave a saddle in PBE0. With ωB97M-V added for such saddles, 9 of the same cases give one, and ωB97M-V is off by a mean of 10 kJ/mol (6.3%), and most on Si2H6, whose saddle lies under its products. Its changes between like molecules are 83% off, and too few are clear for a verdict.", "from_the_separate_reactants_to_the_saddle_without_tunnelling": {"enthalpy_at_298_K_kJ_per_mol": {"ωB97M-V": 137.2, "PBE0-D3(BJ)": 124.5, "r²SCAN-D4": 124.6, "ωB97M(2)": 168.4, "CCSD(T)": 161.3}, "agreement": "The 5 values agree on its sign. They span 44 kJ/mol, or 32% of ωB97M-V's.", "its_parts_kJ_per_mol": {"ωB97M-V electronic energy": 145.1, "spin–orbit shift": 0.0, "PBE0-D3(BJ) zero-point energy": -4.1, "heating to 298 K": -3.8}, "PBE0-D3(BJ)_entropy_at_298_K_J_per_mol_K": -125, "ωB97M-V_Gibbs_energy_at_1_bar_kJ_per_mol": {"298 K": 174, "500 K": 202, "700 K": 229}, "D3(BJ)_dispersion's_part_of_PBE0's_value_kJ_per_mol": -13.6}, "saddle_in_PBE0-D3(BJ)": {"imaginary_wavenumber_cm⁻¹": 484, "breaking": [{"bond": "N–H", "length_Å": 1.617, "order": 0.24}, {"bond": "Ni–C", "length_Å": 3.295, "order": 0.02}], "forming": [{"bond": "C–H", "length_Å": 1.214, "order": 0.6}, {"bond": "Ni–N", "length_Å": 1.901, "order": 0.57}], "moving_hydrogen's_intrinsic_charge_e": 0.25, "centre's_intrinsic_charge_e": 1.16, "atoms_Å": "Ni 0.000 0.000 0.000; C 3.233 -0.279 -0.568; C 3.092 -1.303 0.463; C 2.010 -2.073 0.172; C 1.483 -1.662 -1.114; C 2.259 -0.641 -1.594; H 4.202 0.130 -0.838; H 3.680 -1.346 1.369; H 1.598 -2.858 0.790; H 0.680 -2.152 -1.645; H 2.137 -0.137 -2.543; C -1.820 -0.830 -0.827; C -2.080 0.511 -0.453; C -1.917 0.612 0.948; C -1.528 -0.655 1.436; C -1.479 -1.553 0.339; H -1.861 -1.225 -1.831; H -2.349 1.314 -1.121; H -2.009 1.514 1.532; H -1.300 -0.897 2.462; H -1.218 -2.598 0.388; N 1.238 1.401 0.344; H 2.592 0.603 -0.033; H 1.078 1.909 1.206; H 1.299 2.101 -0.386"}}, "rates": {"method": "Transition-state theory for this one path, with no tunnelling or recrossing, for a free precursor molecule in 100 Pa of the co-reactant. It's capped where the step or its reverse would outrun the collisions of hard spheres 5 Å across. Where the two bind by over about 90 kJ/mol, most of the precursor can be held as their complex, and reacts more slowly than this. It's the forward rate alone, in the high-pressure limit, so a small molecule at a reactor's pressure can be far slower, and a surface far faster. The rates aren't checked against measurements, and an error of 10 kJ/mol changes one 8-fold at 300 °C. The methods share their entropies, whose error can be tenfold too, and isn't in the spread.", "200 °C": {"log10_of_the_rate_per_s": {"ωB97M-V": -11.9, "PBE0-D3(BJ)": -10.5, "r²SCAN-D4": -10.5, "ωB97M(2)": -15.3, "CCSD(T)": -14.5}, "spread_across_methods_in_powers_of_ten": 4.8, "in_ωB97M-V": {"set_by": "the saddle", "ΔH_kJ_per_mol": 138, "log10_of_the_prefactor_of_exp(−ΔH/RT)_per_s": 3.3}}, "300 °C": {"log10_of_the_rate_per_s": {"ωB97M-V": -9.2, "PBE0-D3(BJ)": -8.0, "r²SCAN-D4": -8.0, "ωB97M(2)": -12.0, "CCSD(T)": -11.4}, "spread_across_methods_in_powers_of_ten": 4.0, "in_ωB97M-V": {"set_by": "the saddle", "ΔH_kJ_per_mol": 138, "log10_of_the_prefactor_of_exp(−ΔH/RT)_per_s": 3.4}}, "400 °C": {"log10_of_the_rate_per_s": {"ωB97M-V": -7.3, "PBE0-D3(BJ)": -6.3, "r²SCAN-D4": -6.3, "ωB97M(2)": -9.7, "CCSD(T)": -9.2}, "spread_across_methods_in_powers_of_ten": 3.4, "in_ωB97M-V": {"set_by": "the saddle", "ΔH_kJ_per_mol": 139, "log10_of_the_prefactor_of_exp(−ΔH/RT)_per_s": 3.5}}}, "species": [{"species": "NiCp2", "name": "bis(cyclopentadienyl)nickel", "formula": "C10H10Ni", "spin": "triplet", "⟨S²⟩_in_ωB97M-V": 2.011, "spins_tried": ["singlet", "triplet"], "electronic_energies_of_other_low_spins_over_this_one_kJ_per_mol": {"broken-symmetry singlet (a mixture of spins, with ⟨S²⟩ = 1.01 in ωB97M-V)": {"ωB97M-V": 43.5, "PBE0-D3(BJ)": 39.6, "r²SCAN-D4": 33.7, "ωB97M(2)": 24.5}}, "starts_relaxed": {"by the learned potential": 38, "by DFT, until clearly higher": 2}, "in_PBE0-D3(BJ)": {"bonds_to_the_centre": [{"ligand": "Cp", "count": 2, "binds": "by 5 of its 5 possible donor atoms", "distances_Å": {"Ni–C": [2.182, 2.182, 2.182, 2.183, 2.183]}, "sum_of_those_bonds'_orders": 0.9, "ligand's_intrinsic_charge_e": -0.58}], "angles_degrees": {"Cp–Ni–Cp": [180]}, "centre's_charge_e": {"intrinsic": 1.17, "Bader": 0.85}, "centre's_intrinsic_spin_population": 1.32, "dipole_moment_D": 0.0, "highest_filled_level_eV": -5.26, "orbital_gap_eV": 4.28, "zero_point_energy_kJ_per_mol": 439.7, "entropy_at_298_K_J_per_mol_K": 398, "strongest_harmonic_infrared_bands_[cm⁻¹,km/mol]": [[368, 16], [796, 256], [814, 6], [1034, 64], [3259, 12]], "atoms_Å": "Ni 0.000 0.000 0.000; C 2.019 0.710 -0.426; C 2.089 -0.316 0.547; C 1.582 -1.504 -0.032; C 1.197 -1.213 -1.363; C 1.468 0.156 -1.607; H 2.317 1.738 -0.287; H 2.451 -0.207 1.558; H 1.488 -2.460 0.460; H 0.759 -1.907 -2.063; H 1.272 0.687 -2.525; C -2.145 -0.348 -0.209; C -1.876 1.020 -0.455; C -1.324 1.576 0.724; C -1.252 0.552 1.699; C -1.759 -0.638 1.122; H -2.555 -1.051 -0.918; H -2.046 1.543 -1.384; H -0.999 2.597 0.852; H -0.864 0.655 2.700; H -1.825 -1.599 1.606"}}, {"species": "NH3", "name": "ammonia", "formula": "H3N", "smiles": "N", "spin": "singlet"}, {"species": "NiCp(NH2)", "name": "amido(cyclopentadienyl)nickel", "formula": "C5H7NNi", "spin": "triplet", "⟨S²⟩_in_ωB97M-V": 2.011, "spins_tried": ["singlet", "triplet"], "electronic_energies_of_other_low_spins_over_this_one_kJ_per_mol": {"broken-symmetry singlet (a mixture of spins, with ⟨S²⟩ = 0.86 in ωB97M-V)": {"ωB97M-V": 40.6, "PBE0-D3(BJ)": 38.3, "r²SCAN-D4": 27.7, "ωB97M(2)": 15.0}}, "starts_relaxed": {"by the learned potential": 66, "by DFT, until clearly higher": 2}, "in_PBE0-D3(BJ)": {"bonds_to_the_centre": [{"ligand": "Cp", "count": 1, "binds": "by 5 of its 5 possible donor atoms", "distances_Å": {"Ni–C": [2.134, 2.135, 2.166, 2.168, 2.177]}, "sum_of_those_bonds'_orders": 0.92, "ligand's_intrinsic_charge_e": -0.61}, {"ligand": "NH2", "count": 1, "distances_Å": {"Ni–N": 1.791}, "bond_order": 0.82, "relaxed_force_constant_N_per_m": 339, "ligand's_intrinsic_charge_e": -0.49}], "angles_degrees": {"Cp–Ni–N": [158]}, "centre's_charge_e": {"intrinsic": 1.1, "Bader": 0.9}, "centre's_intrinsic_spin_population": 1.46, "dipole_moment_D": 0.37, "highest_filled_level_eV": -5.89, "orbital_gap_eV": 4.09, "zero_point_energy_kJ_per_mol": 284.8, "entropy_at_298_K_J_per_mol_K": 369, "strongest_harmonic_infrared_bands_[cm⁻¹,km/mol]": [[358, 86], [691, 56], [810, 85], [822, 37], [1033, 40]], "atoms_Å": "Ni 0.000 0.000 0.000; C -1.324 1.481 0.868; C 0.027 1.810 1.133; C 0.678 2.021 -0.112; C -0.273 1.821 -1.141; C -1.506 1.477 -0.536; H -2.072 1.238 1.606; H 0.483 1.885 2.108; H 1.715 2.285 -0.249; H -0.081 1.883 -2.201; H -2.421 1.236 -1.055; N -0.118 -1.752 -0.351; H -0.876 -2.227 -0.814; H 0.591 -2.425 -0.100"}}, {"species": "CpH", "name": "cyclopentadiene", "formula": "C5H6", "smiles": "C1=CCC=C1", "spin": "singlet"}], "notes_on_the_results": {"doubts": ["CCSD(T) is unsure for NiCp(NH2), whose T1 diagnostic is 0.046.", "The DFT code warned of the saddle in CCSD(T) (large singles), so that method's value is less sure."]}, "run_times": ["search over shapes, conformers and spins, with the learned potential OrbMol-v2, 4 runs (4 to 21 atoms): 11 to 141 s each on 4 vCPUs (AMD EPYC, Intel Xeon).", "PBE0-D3(BJ) relaxations and vibrations, in the DFT code, 2 runs (14 to 21 atoms): 487 to 1,001 s each on 8 vCPUs (AMD EPYC).", "single points in four functionals, with PBE0's charges and bond orders, in the DFT code, 4 runs (14 to 21 atoms): 194 to 979 s each on 8 vCPUs (AMD EPYC).", "PBE0-D3(BJ) relaxations and vibrations, in the DFT code, 2 runs (4 to 11 atoms): 7 to 23 s each on 4 vCPUs (AMD EPYC).", "single points in four functionals, with PBE0's charges and bond orders, in the DFT code, 2 runs (4 to 11 atoms): 15 to 40 s each on 4 vCPUs (AMD EPYC).", "CCSD(T) in a triple-zeta basis, and MP2 in a quadruple-zeta one, in the DFT code (21 atoms): 143 s on one H100.", "CCSD(T) in a triple-zeta basis, and MP2 in a quadruple-zeta one, in the DFT code (4 atoms): 3 s on 4 vCPUs (AMD EPYC).", "CCSD(T) in a triple-zeta basis, and MP2 in a quadruple-zeta one, in the DFT code (14 atoms): 2,037 s on 16 vCPUs (AMD EPYC).", "CCSD(T) in a triple-zeta basis, and MP2 in a quadruple-zeta one, in the DFT code (11 atoms): 24 s on 8 vCPUs (AMD EPYC).", "search for the saddle point, with the learned potential OrbMol-v2 (25 atoms): 331 s on 4 vCPUs (Intel Xeon).", "PBE0-D3(BJ) saddle search and vibrations, in the DFT code (25 atoms): 1,063 s on 16 vCPUs (AMD EPYC).", "single points in four functionals, with PBE0's charges and bond orders, in the DFT code (25 atoms): 374 s on 16 vCPUs (AMD EPYC).", "CCSD(T) in a triple-zeta basis, and MP2 in a quadruple-zeta one, in the DFT code (25 atoms): 169 s on one H200."]}